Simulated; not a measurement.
{"formula": "MnIr2Pt", "space_group": "P4/mmm", "property": "plasma frequency and Fermi velocity", "method": {"name": "r²SCAN", "program": "The DFT code and BoltzTraP2 26.3.1", "known_error": "In our tests on 28 metals, its plasma frequencies missed the measured ones by 13% in the median and were mostly too high, most of all in the magnets Fe and FeSn, at 1.7 and 2.6 times the measured."}, "notes": ["BoltzTraP2 interpolated the bands from 5355 irreducible k-points. The sums over the Fermi surface are at 300 K, without spin–orbit coupling, averaged over magnetic domains. The plasma frequency is Drude's, unscreened. All electrons are taken to have one mean free path λ, which isn't calculated. Correlations that make electrons heavier are left out.", "These are the figures of the magnetic order that is given, and can change much with that order.", "The remaining notes are on the crystal's structure and ground state.", "r²SCAN can give a metal moments that are too large, or that the real one lacks, and can choose the wrong order."], "structure": {"cell": {"a": 3.857, "c": 3.833}, "sites": [["Mn", "1a", 0, 0, 0], ["Ir", "2e", 0, 0.5, 0.5], ["Pt", "1c", 0.5, 0.5, 0]], "relaxed_in": "r²SCAN", "starting_structure": "a calculated one from the Alexandria database"}, "values": {"plasma_frequency_eV": 4.8, "rms_fermi_velocity_1e5_m_per_s": 4.3, "resistivity_times_mean_free_path_1e-16_ohm_m2": 10.3, "lowest_plasma_frequency_eV": 4.75, "highest_plasma_frequency_eV": 4.91, "resistivity_times_mean_free_path_along_best_axis_1e-16_ohm_m2": 9.91, "resistivity_times_mean_free_path_along_worst_axis_1e-16_ohm_m2": 10.5}, "ground_state": {"method": "r²SCAN", "program": "dft", "energy_above_hull_meV_per_atom": 97, "magnetic_order": "antiferromagnetic"}, "notes_on_the_results": {"notes": ["The plasma frequency is 4.75 eV in the ab plane and 4.91 along c, with a root mean square of 4.80. On their own k-mesh, these sums have 0.68 states per eV and atom at the Fermi level.", "The resistivity times λ is 10.5 × 10⁻¹⁶ Ω m² in the ab plane and 9.91 along c, with a harmonic mean of 10.3."]}, "run_times": {"this_property": ["r²SCAN single point with band energies, 21 runs (8 atoms, 800 k-points, spin-polarised): from 16 s (bands at 507 k-points) to 33 s (bands at 595 k-points) on 16 vCPUs (AMD EPYC), summing to 8.8 min.", "BoltzTraP2, band interpolation and Boltzmann transport, 4 runs (8 atoms): from 6 s (18 bands, 125 irreducible k-points) to 25 s (20 bands, 2,028 irreducible k-points) on 4 vCPUs (AMD EPYC), summing to 50 s.", "BoltzTraP2, band interpolation and Boltzmann transport (8 atoms, 20 bands, 5,355 irreducible k-points): 97 s on 32 vCPUs (AMD EPYC).", "Together these used 3.3 vCPU-hours."]}}